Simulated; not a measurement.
{"formula": "Ca2AlNbO6", "space_group": "P2_1/c", "property": "relaxed structure and ground state", "method": {"name": "r²SCAN", "program": "dft", "in_general": "The crystal is relaxed with density functional theory in a plane-wave PAW code, using r²SCAN, a meta-GGA functional, with spin. DFT starts from a learned potential's guess (PET-MAD or PET-OMat) where that lies near the starting structure, and from the starting structure too where the guess goes far. A few collinear magnetic orders are tried wherever a moment survives, and the relaxation keeps the starting symmetry unless such an order lowers it. All this is at 0 K, for perfectly ordered crystals, without zero-point energy, spin–orbit coupling, a Hubbard U or long-range dispersion forces."}, "values": {"volume_Å3_per_atom": 11.06, "density_g_per_cm3": 4.44, "formation_energy_eV_per_atom": -3.287, "cohesive_energy_eV_per_atom": 6.41, "band_gap_eV": 4.03, "least_direct_gap_eV": 4.07, "magnetic_order": "none"}, "structure": {"cell": {"a": 5.36, "b": 5.425, "c": 9.296, "beta": 125.08}, "sites": [["Ca", "4e", 0.2414, 0.0368, 0.749], ["Al", "2a", 0, 0, 0], ["Nb", "2d", 0.5, 0, 0.5], ["O", "4e", 0.1698, 0.2171, 0.4626], ["O", "4e", 0.2449, 0.7085, 0.462], ["O", "4e", 0.3171, 0.0164, 0.2449]], "relaxed_in": "r²SCAN", "starting_structure": "a calculated one from the Open Quantum Materials Database", "before_relaxation": {"space_group": "P2_1/c", "cell": {"a": 5.363, "b": 5.446, "c": 9.312, "beta": 125.04}, "sites": [["Ca", "4e", 0.2407, 0.04, 0.7487], ["Al", "2a", 0, 0, 0], ["Nb", "2d", 0.5, 0, 0.5], ["O", "4e", 0.1633, 0.2154, 0.4607], ["O", "4e", 0.2447, 0.7045, 0.4599], ["O", "4e", 0.3197, 0.019, 0.2435]]}}, "notes_on_the_results": {"notes": ["Relaxed Ca₂AlNbO₆: space group P2_1/c, 20 atoms in the primitive cell, 11.06 Å³ per atom, 4.44 g/cm³", "Neighbours: Ca has 10 O (8 at 2.35 to 2.68 and 2 at 3.03 to 3.04 Å) [2 more O at 3.22 to 3.23 Å]. Al has 6 O (4 at 1.91 and 2 at 1.92 Å) [AlO₆ octahedron]. Nb has 6 O at 1.98 Å [NbO₆ octahedron]. O1 has 1 Al at 1.92 Å, 1 Nb at 1.98 Å (Al–O–Nb 156°) and 3 Ca (1 at 2.38, 1 at 2.60 and 1 at 2.65 Å). O2 has 1 Al at 1.91 Å, 1 Nb at 1.98 Å (Al–O–Nb 156°) and 3 Ca (1 at 2.38, 1 at 2.58 and 1 at 2.68 Å). O3 has 1 Al at 1.91 Å, 1 Nb at 1.98 Å (Al–O–Nb 156°) and 4 Ca (2 at 2.35 to 2.46 and 2 at 3.03 to 3.04 Å). The shortest Ca–Al distance is 3.15 Å, Ca–Nb 3.16 Å, Ca–Ca 3.76 Å and Al–Nb 3.80 Å.", "Formation energy: −3.287 eV per atom, from fcc Ca (space group Fm-3m), fcc Al (space group Fm-3m), bcc Nb (space group Im-3m) and O₂ molecules.", "Magnetism: no moments survive from a start with parallel spins.", "Band gap (r²SCAN): 4.03 eV, indirect, from a point near k = (0.4, 0.33, −0.4) to Γ. The least direct gap is 4.07 eV, at Γ. Here k is in the reciprocal axes of the conventional cell."]}, "run_times": {"this_calculation": ["r²SCAN single point (20 atoms, 36 k-points, spin-polarised): 41 s on 4 vCPUs (Intel Xeon).", "r²SCAN single point (20 atoms, 200 k-points): 5 s on 16 vCPUs (AMD EPYC).", "r²SCAN relaxation (20 atoms, 36 k-points, 6 steps): 9 s on 16 vCPUs (AMD EPYC).", "r²SCAN single point with band energies (20 atoms, 36 k-points, bands at 97 k-points): 14 s on 16 vCPUs (Intel Xeon).", "r²SCAN single point with band energies (20 atoms, 36 k-points, bands at 32 k-points): 12 s on 4 vCPUs (AMD EPYC).", "Together these used 11 vCPU-minutes."]}}